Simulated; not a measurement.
{"formula": "Y3Ag4Sn4", "space_group": "Immm", "property": "relaxed structure and formation energy", "method": {"name": "r²SCAN", "program": "dft", "known_error": "On alloys and other crystals with few anions or none in our tests, it missed measured formation enthalpies by 0.05 eV per atom and volumes by 1.5% on average. Its competing phases and elements may have used any of our builds. Put on one zero, their energies agreed within 0.13 meV per atom in nine of ten, but about one magnetic run in fifty ended in another state."}, "notes": ["A learned potential took the relaxation's first steps, and DFT finished it. No distortion of lower symmetry was looked for, except any that an order of spins or orbitals brings, so the crystal may be unstable against one.", "The values with spin–orbit coupling rest on a further run, with no atom moved. All the others leave it out.", "The hull is built from a list of measured and predicted phases of these elements, in the same method. Most of those were relaxed by a learned potential and then loosely by DFT, which in a few left the potential's cell as it was.", "In our tests the cohesive energies of 22 transition metals missed by 0.4 eV per atom on average, and a compound carries its elements' errors in proportion.", "The states at the Fermi level are averaged over about 0.1 eV.", "A label such as Y1 counts that element's sites, in the structure's order.", "The formation energy is relative to hcp Y (ferromagnetic in r²SCAN, unlike the real metal; the moments lower that metal by about 40 meV per Y atom), fcc Ag and grey Sn.", "Our list of phases has no other structure of this formula, so none was compared.", "r²SCAN puts grey tin, the reference for Sn, about 0.1 eV per atom too far below white tin, the metal (against the real difference in Mehl et al., arXiv:2010.07168). So a metal's formation energy can be about 0.1 eV too high for each Sn atom, as our fit to measured intermetallics also finds, with a wide scatter. That changes its energy above the hull only where elemental Sn is a competing phase."], "values": {"formation_energy_eV_per_atom": -0.544, "energy_above_hull_meV_per_atom": 2, "cohesive_energy_eV_per_atom": 3.9, "band_gap_eV": 0.0, "states_at_fermi_level_per_eV_per_atom": 0.21, "unenhanced_sommerfeld_coefficient_mJ_per_K2_per_mol_of_atoms": 0.49, "density_g_per_cm3": 7.63, "volume_Å3_per_atom": 23.21, "magnetic_order": "none", "formation_energy_with_spin_orbit_eV_per_atom": -0.545, "band_gap_with_spin_orbit_eV": 0.0, "states_at_fermi_level_with_spin_orbit_per_eV_per_atom": 0.21, "dimensions_of_bonding": 3, "is_polar": false, "nearest_neighbours_Å": {"Ag–Sn": 2.73, "Y–Sn": 3.2, "Y–Ag": 3.25}, "neighbours": {"Y1": "6 Sn (4 at 3.20 and 2 at 3.27 Å)", "Y2": "6 Ag (4 at 3.25 and 2 at 3.37 Å), 6 Sn (2 at 3.30 and 4 at 3.33 Å) and 1 Y at 3.92 Å [2 more Sn at 3.90 Å]", "Ag": "4 Sn (1 at 2.73, 2 at 2.78 and 1 at 2.82 Å), 1 Ag at 2.90 Å and 3 Y (2 at 3.25 and 1 at 3.37 Å)", "Sn1": "2 Ag at 2.73 Å, 1 Sn at 2.87 Å and 6 Y (2 at 3.20 and 4 at 3.33 Å)", "Sn2": "6 Ag (4 at 2.78 and 2 at 2.82 Å) and 3 Y (1 at 3.27 and 2 at 3.30 Å) [2 more Y at 3.90 Å]"}, "lowest_mixture_of_other_formulas": [{"formula": "YAgSn", "space_group": "P6_3mc", "share_of_atoms": 0.818, "formation_energy_eV_per_atom": -0.666, "structure_is_from": "the Materials Project"}, {"formula": "Ag", "share_of_atoms": 0.091}, {"formula": "Sn", "share_of_atoms": 0.091}], "energy_above_that_mixture_meV_per_atom": 2}, "structure": {"cell": {"a": 4.563, "b": 7.347, "c": 15.232}, "sites": [["Y", "2a", 0, 0, 0], ["Y", "4j", 0.5, 0, 0.3713], ["Ag", "8l", 0, 0.3028, 0.3285], ["Sn", "4h", 0, 0.1951, 0.5], ["Sn", "4i", 0, 0, 0.2149]], "relaxed_in": "r²SCAN", "before_relaxation": {"source": "a calculated one, made by putting other elements into a structure from the Materials Project or the Crystallography Open Database and relaxing it with the learned potential PET-OMat", "space_group": "Immm", "cell": {"a": 4.609, "b": 7.376, "c": 15.266}, "sites": [["Y", "2a", 0, 0, 0], ["Y", "4j", 0.5, 0, 0.373], ["Ag", "8l", 0, 0.3016, 0.328], ["Sn", "4h", 0, 0.1965, 0.5], ["Sn", "4i", 0, 0, 0.2138]]}}, "notes_on_the_results": {"notes": ["The relaxed crystal is itself among the listed phases, one built by analogy.", "No lower state came from starting with parallel spins."]}, "run_times": {"relaxation_and_ground_state": ["The learned potential PET-MAD, first guess at the structure, which DFT may not use (11 atoms): 12 s on 4 vCPUs (AMD EPYC).", "r²SCAN single point, 4 runs (11 atoms): from 13 s (135 k-points, light settings) to 21 s (135 k-points, spin-polarised, light settings) on 4 vCPUs (AMD EPYC), summing to 75 s.", "r²SCAN single point (11 atoms, 432 k-points): 11 s on 16 vCPUs (AMD EPYC).", "r²SCAN relaxation (11 atoms, 160 k-points, 4 steps): 12 s on 16 vCPUs (AMD EPYC).", "r²SCAN single point with band energies (11 atoms, 200 k-points, bands at 175 k-points): 15 s on 16 vCPUs (AMD EPYC).", "r²SCAN single point with density of states (11 atoms, 80 k-points, 640-point k-mesh for the density of states): 13 s on 16 vCPUs (AMD EPYC).", "r²SCAN+SOC single point with density of states (11 atoms, 80 k-points, 640-point k-mesh for the density of states): 29 s on 16 vCPUs (AMD EPYC).", "Together these used 27 vCPU-minutes."]}}